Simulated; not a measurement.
{"formula": "LaInO3", "space_group": "Pnma", "property": "core-level binding energy in X-ray photoemission", "of": {"line": "La 3d5/2"}, "method": {"name": "HSE06 without the valence electrons' spin–orbit coupling, with a core electron taken out of one atom in a supercell of 80 atoms, and the valence electrons relaxed (ΔSCF)", "program": "dft", "known_error": "In our tests without moments, this calculation in HSE06 put 15 measured lines of elements past Ti too low by 0.4 to 2.8 eV, so only differences between one element's crystals should be set against measurements."}, "notes": ["The hole leaves the supercell charged. The DFT code adds 0.45 eV for its periodic images, with the electrons' permittivity of 4.4 to 4.5 that it gives in r²SCAN.", "Counted from the valence band's top, an energy tells as much of that top as of the atom's charge, and a spectrum that is counted from the Fermi level would lie higher.", "A real line of La is often split, since a hole can change the filling of the f shell or couple to it, and this gives only one energy for it.", "The energies are the calculation's own, with no measured line to set their scale. In the supercell, the DFT code's search for a lower state of the electrons was off. Satellites, vibrations and surfaces are left out.", "The remaining notes are on the crystal's structure and ground state.", "The gap in r²SCAN is typically 20 to 30% too narrow, by our tests."], "caution": "The crystal's structure or ground state is in some doubt; see the notes after the results.", "structure": {"cell": {"a": 5.95, "b": 8.251, "c": 5.735}, "sites": [["La", "4c", 0.0533, 0.25, 0.4845], ["In", "4a", 0, 0, 0], ["O", "4c", 0.4552, 0.25, 0.6129], ["O", "8d", 0.1983, 0.5597, 0.696]], "relaxed_in": "r²SCAN", "starting_structure": "a measured one from the Crystallography Open Database"}, "values": {"binding_energy_from_the_valence_band_top_eV": 827.29, "counted_from": "the valence band's top"}, "ground_state": {"method": "r²SCAN", "program": "dft", "energy_above_hull_meV_per_atom": 0, "magnetic_order": "none"}, "notes_on_the_results": {"notes": ["The same calculation in plain r²SCAN gives 829.49 eV. Part of that difference is the core's own, and alike in all of the element's crystals.", "The remaining notes are on the crystal's structure and ground state.", "Only estimates put some other structures of this formula higher, so one may still be lower. They rest partly on a stored DFT result in the DFT code's r²SCAN, and partly on structures that a learned potential relaxed, and DFT didn't."]}, "run_times": {"this_property": ["HSE06 single point (20 atoms, 16 k-points): 13 s on 16 vCPUs (AMD EPYC).", "r²SCAN DFPT permittivity and Born charges with their ground state (20 atoms, 36 k-points, further k-points of its own for the field's response): 65 s on 4 vCPUs (Intel Xeon).", "pydefect, image-charge correction: 2 s on 4 vCPUs (AMD EPYC).", "HSE06 ΔSCF core-level binding energy from a ground state and a spin-polarised core-hole run (80 atoms, 4 k-points): 66 min on 32 vCPUs (AMD EPYC).", "r²SCAN single point (20 atoms, 16 k-points): 7 s on 4 vCPUs (AMD EPYC).", "r²SCAN ΔSCF core-level binding energy from a ground state and a spin-polarised core-hole run (80 atoms, 4 k-points): 2.1 min on 16 vCPUs (AMD EPYC).", "Together these used 36 vCPU-hours."]}}